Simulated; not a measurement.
{"formula": "Sn4TeSe3", "space_group": "Pm", "property": "refractive index and optical absorption", "method": {"name": "r²SCAN+rVV10 by independent particles, moved to HSE06's gap, without excitons, local fields, phonons or spin–orbit coupling", "program": "dft", "known_error": "In our tests on 54 crystals with direct gaps over 1.2 eV, it missed the refractive index measured below the gap by 3% on average, while Abbe numbers were about a quarter too high, and absorption near the edge was often only half the measured."}, "notes": ["Local fields would lower the index and the absorption most for light polarised perpendicular to its layers. In our tests on four layered semiconductors, that index less the one within the layers was 0.2 to 0.6 too high, so a large birefringence may be half the real one, and a small one many times too small or of the wrong sign. If p, d or f levels of Te form a band edge, spin–orbit coupling mixes them, which can brighten a weak or forbidden transition, though not one that parity forbids, and can shrink the spread between polarisations.", "Coordinates of k are in the reciprocal axes of the conventional cell.", "The remaining notes are on the crystal's structure and ground state.", "Without spin–orbit coupling, a narrow gap in r²SCAN+rVV10 of a compound of Sb, Te, Hg or Tl can be too wide as well as too narrow."], "caution": "Some of these results are doubtful; see the notes after them.", "values": {"refractive_index_at_long_wavelengths": 4.03, "electronic_permittivity": 16.2, "refractive_index_at_589_nm": 5.26, "refractive_index_at_589_nm_by_polarisation": {"at 11° from c": 4.78, "along b": 5.46, "at 10° from a": 5.55}, "birefringence_at_long_wavelengths": 0.233, "birefringence_at_589_nm": 0.773, "abbe_number": null, "onset_of_direct_absorption_at_1_per_μm_eV": 1.26, "onset_above_band_gap_eV": 0.4, "onset_of_direct_absorption_at_10_per_μm_eV": 1.69, "direct_absorption_at_589_nm_per_μm": 40, "efficiency_of_an_ideal_solar_cell_0.5_μm_thick_by_direct_absorption_percent": 19.5}, "structure": {"cell": {"a": 4.674, "b": 4.191, "c": 11.659, "beta": 90.09}, "sites": [["Sn", "1a", 0, 0, 0], ["Sn", "1a", 0.2414, 0, 0.518], ["Sn", "1b", 0.4394, 0.5, 0.271], ["Sn", "1b", 0.7477, 0.5, 0.7769], ["Te", "1a", 0.8777, 0, 0.2507], ["Se", "1a", 0.3613, 0, 0.7504], ["Se", "1b", 0.3802, 0.5, 0.0362], ["Se", "1b", 0.8557, 0.5, 0.5462]], "relaxed_in": "r²SCAN+rVV10", "starting_structure": "a calculated one from the Materials Project"}, "ground_state": {"method": "r²SCAN+rVV10", "program": "dft", "energy_above_hull_meV_per_atom": 14, "magnetic_order": "none"}, "notes_on_the_results": {"notes": ["Every transition is moved up by 0.19 eV, which makes the least direct gap 1.20 eV, as in HSE06. The band gap in HSE06 is 0.86 eV, and without phonons nothing is absorbed between the two.", "The transition across r²SCAN+rVV10's least direct gap, at a point near k = (0.42, 0, 0.25), is weak: its Kane energy 2|p|²/m is 0.76 eV, as a mean over polarisations. The first transition at that point whose mean Kane energy is 1 eV or more lies 0.53 eV higher.", "Some polarisation reaches 1 per μm at 1.23 eV, and at 1.33 eV all of them do, a spread of 0.09 eV. The first polarisation lies nearly perpendicular to the bc plane and the last along b, 90° apart.", "Up to 8 eV, the mean ε₂, smoothed by 0.1 eV, has a peak of 26 at 2.4 eV.", "Light of 589 nm lies above the direct gap, so the index there is the real part of a complex one, which we haven't tested and which can change fast with the wavelength. The mean index doesn't rise from 656 nm to 486, where it is 5.62 and 4.06, so it has no Abbe number.", "Sunlight (AM1.5G) offers 52.2 mA/cm² above the band gap of 0.86 eV, of which a film 500 nm thick on a mirror, with no reflection at its front, absorbs 37.5 by direct transitions. With only the radiative loss of a perfect absorber with that gap, a film's efficiency would be 19.5%. With so indirect a gap a real film also absorbs with a phonon's help, as silicon does, and could be far more efficient.", "Spin–orbit coupling, which is left out, narrows the least direct gap by 0.09 eV, and may move the onsets by as much.", "The onsets share the error of HSE06's gap. In our tests on 27 semiconductors to which it gave under 1 eV, HSE06 missed the measured gap by 0.2 eV on average."]}, "run_times": {"this_property": ["HSE06 single point with band energies (8 atoms, 72 k-points, bands at 9 k-points): 67 s on 16 vCPUs (AMD EPYC).", "r²SCAN+rVV10 single point with independent-particle optics (8 atoms, 144 k-points, 72-point k-mesh for the optics, 101 bands, k·p interpolation between the k-points): 61 s on 4 vCPUs (AMD EPYC).", "r²SCAN+rVV10 single point with independent-particle optics (8 atoms, 144 k-points, 1 k-point for the optics, 14 empty bands): 49 s on 4 vCPUs (AMD EPYC).", "Together these used 25 vCPU-minutes."]}}